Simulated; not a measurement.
{"formula": "Na(N2H4)2(BH4)", "space_group": "Cc", "property": "lattice thermal conductivity", "of": {"temperature_K": 300}, "method": {"name": "harmonic phonons by finite displacements in r²SCAN", "program": "Our DFT code for the forces and phonopy 4.13 for the interpolation, with our own scripts for the force constants and sums", "known_error": "In our tests of r²SCAN, 11 of 136 crystals with a measured structure had an imaginary mode, and in 7 crystals whose lowest mode was at 20i to 73i cm⁻¹, VASP's lay within 9 cm⁻¹ of it."}, "notes": ["Wavevectors q are in the reciprocal axes of the conventional cell. After ≡ comes the shortest equivalent one.", "The remaining notes are on the crystal's structure and ground state.", "The gap in r²SCAN is typically 20 to 30% too narrow, by our tests."], "caution": "Some of these results are doubtful; see the notes after them.", "values": {"conductivity_W_per_m_K": null}, "structure": {"cell": {"a": 6.333, "b": 11.392, "c": 8.457, "beta": 101.6}, "sites": [["Na", "4a", 0, 0.077, 0.0011], ["B", "4a", 0.2232, 0.2515, 0.2496], ["N", "4a", 0.1973, 0.0924, 0.6558], ["N", "4a", 0.2127, 0.434, 0.668], ["N", "4a", 0.2918, 0.4086, 0.837], ["N", "4a", 0.2856, 0.0778, 0.8261], ["H", "4a", 0.0664, 0.2671, 0.14], ["H", "4a", 0.0751, 0.3874, 0.628], ["H", "4a", 0.0739, 0.1505, 0.6486], ["H", "4a", 0.1716, 0.373, 0.8855], ["H", "4a", 0.1712, 0.4797, 0.1619], ["H", "4a", 0.1683, 0.2473, 0.3803], ["H", "4a", 0.3085, 0.1323, 0.6023], ["H", "4a", 0.3119, 0.1597, 0.2255], ["H", "4a", 0.3362, 0.007, 0.3398], ["H", "4a", 0.3474, 0.3331, 0.2513], ["H", "4a", 0.405, 0.3448, 0.8411], ["H", "4a", 0.4192, 0.1293, 0.8564]], "relaxed_in": "r²SCAN", "starting_structure": "a calculated one from the Materials Cloud three-dimensional crystals database, as copied in the data set Massive Atomic Diversity"}, "ground_state": {"method": "r²SCAN", "program": "our DFT code", "energy_above_hull_meV_per_atom": 227, "magnetic_order": "none"}, "notes_on_the_results": {"notes": ["No conductivity was calculated, since the Boltzmann equation needs every phonon to be real.", "There are imaginary modes at 4 of the 6 wavevectors that were calculated. The lowest calculated mode is 69i cm⁻¹ at q = (1, 0, 1/2) ≡ (0, 1, 1/2). It has 54% of its kinetic energy on N and 41% on H. H moves furthest. So the crystal would distort at 0 K, unless zero-point motion prevents it. Heat can make such a structure stable, which harmonic phonons can't show."]}, "run_times": {"this_property": ["Our DFT code, r²SCAN single point (36 atoms, 40 k-points): 38 s on 4 vCPUs (Intel Xeon).", "Our DFT code, r²SCAN single point, 488 runs: from 4 s (36 atoms, 40 k-points) to 29 s (72 atoms, 20 k-points) on 16 vCPUs, summing to 1.8 h.", "Our DFT code, r²SCAN DFPT permittivity and Born charges with their ground state (36 atoms, 30 k-points, further k-points of its own for the field's response): 12 s on 16 vCPUs (Intel Xeon).", "phonopy, phonon spectrum and thermal properties from given force constants (36 atoms): 30 s on 4 vCPUs (AMD EPYC).", "phonopy, phonon density of states from given force constants (36 atoms): 11 s on 4 vCPUs (AMD EPYC).", "Together these used 30 vCPU-hours."]}}